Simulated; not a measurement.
{"formula": "LaMnSi", "space_group": "P4/nmm", "property": "magnetocrystalline anisotropy and orbital moments", "method": {"name": "r²SCAN with spin–orbit coupling, in the projected form, by second variation, summed by tetrahedra", "program": "dft", "known_error": "On 20 ferromagnetic metals in our tests, given their measured structures and orders, it had the measured easy direction for 16 and the anisotropy constant within a factor of two for 10, but another order can reverse its sign. r²SCAN has no unique form for spins that can tilt. On 60 random magnets with small cells, in the DFT code but with smearing, older PAW data and coarser k-meshes, the spin–orbit part in its multicollinear form, which we trust less, differed from the projected form's by a median of 21%, and had the other sign for 6. In the projected form, second variation came within 10% of self-consistent runs for 56 of the 58 of those that had both."}, "notes": ["In the calculated order, spins are opposed in all of the Mn–Mn pairs at 2.97 Å and in none at 4.20 Å. The real crystal's pattern can be another.", "The anisotropy is for 0 K, and includes the dipolar energy. We haven't tested the orbital moments against measurements.", "The remaining notes are on the crystal's structure and ground state.", "r²SCAN can give a metal moments that are too large, or that the real one lacks, and can choose the wrong order.", "r²SCAN's large moments on Mn made several metals' volumes over 5% too large in our tests."], "structure": {"origin_choice": 2, "cell": {"a": 4.203, "c": 7.539}, "sites": [["La", "2c", 0.25, 0.25, 0.3302], ["Mn", "2a", 0.75, 0.25, 0], ["Si", "2c", 0.25, 0.25, 0.8067]], "relaxed_in": "r²SCAN", "starting_structure": "a calculated one from the Materials Project"}, "values": {"anisotropy_constant_MJ_per_m3": 0.95, "anisotropy_energy_meV_per_magnetic_atom": 0.39, "easy_axis": "c", "direction_is_clear_of_the_k_point_error": true, "orbital_moments_μB": {"spins along c": {"Mn": -0.001}, "spins along a": {"Mn": 0.002}}}, "measured": ["The measured direction of the moments is along c, at 4.2 K, by nuclear magnetic resonance, on a single crystal (Sakai et al., arXiv:2601.20281, 2026).", "A measured direction is that of the real order, which may not be the calculated one, and can change with temperature."], "ground_state": {"method": "r²SCAN", "program": "dft", "energy_above_hull_meV_per_atom": 0, "magnetic_order": "antiferromagnetic"}, "notes_on_the_results": {"notes": ["Spin–orbit coupling is added to the collinear state by second variation. In r²SCAN the spin moments within atomic spheres are Mn ±3.65 μB.", "The easy axis is c. Spins at right angles to it, along a, cost 0.395 meV per magnetic atom more, so K = 0.95 MJ/m³, to within about 0.01 from the k-points and how they are summed.", "In meV per magnetic atom, the energy along a less that along c is made of +0.334 from spin–orbit coupling in second variation with smearing, +0.008 from removing the smearing and +0.053 from the dipolar fields between the atoms (without a sample's shape). Half the change in each element's spin–orbit energy is La +0.298, Mn +0.031, Si −0.001. That splits what two elements cause together equally between them, and would add up to the first part if second order were exact.", "Orbital moments are means over a site's atoms, projected on orthogonalised (Löwdin) atomic orbitals, in second variation, and positive where parallel to the atom's spin.", "The dipolar part is summed over the spin density of the run without spin–orbit coupling. It leaves out each atom's field on itself, taking an atom to be all the points that lie nearest to it. With touching spheres as the atoms, it would be +0.052 meV per magnetic atom, in place of +0.053.", "In its projected form, r²SCAN sees the spin density only along the direction that is being tested, so a tilt of the spins away from that direction has no exchange field.", "The finest k-mesh has 10,935 points. The directions' energies are summed on it by tetrahedra, which have no smearing but converge more slowly with the k-mesh. The density, the spin and orbital moments and the elements' shares have a Gaussian smearing of 0.1 eV. The PAW data and the cutoff, of 528 eV, are the defaults of the DFT code."]}, "run_times": {"this_property": ["r²SCAN single point (6 atoms, 405 k-points, spin-polarised): 25 s on 4 vCPUs (Intel Xeon).", "NumPy and SciPy, dipolar sum over the spin density: 4 s on 4 vCPUs (Intel Xeon).", "r²SCAN single point with force-theorem magnetic anisotropy, continued from the converged state, 2 runs (6 atoms, 405 k-points, spin-polarised): 3.4 min (3,240-point k-mesh for the non-self-consistent bands) and 6.8 min (10,935-point k-mesh for the non-self-consistent bands) on 4 vCPUs (Intel Xeon).", "Together these used 43 vCPU-minutes."]}}